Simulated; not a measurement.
{"formula": "Pt2GeSi", "space_group": "P2_1/m", "property": "relaxed structure and formation energy", "method": {"name": "r²SCAN", "program": "our DFT code", "known_error": "On alloys and other crystals with few anions or none in our tests, it missed measured formation enthalpies by 0.05 eV per atom and volumes by 1.5% on average. Its competing phases and elements may have used one too. Put on one zero, their energies agreed within 0.13 meV per atom in nine of ten, but about one magnetic run in fifty ended in another state."}, "notes": ["A learned potential took the relaxation's first steps, and DFT finished it. No distortion of lower symmetry was looked for, except any that an order of spins or orbitals brings, so the crystal may be unstable against one.", "The values with spin–orbit coupling rest on a further run, with no atom moved. All the others leave it out. In our tests on six compounds, our DFT code and VASP differed by 0.01 eV per atom on average in the coupling's effect on the formation energy.", "The hull is built from a list of measured and predicted phases of these elements, in the same method. Most of those were relaxed by a learned potential and then loosely by DFT, which in a few left the potential's cell as it was.", "In our tests the cohesive energies of 22 transition metals missed by 0.4 eV per atom on average, and a compound carries its elements' errors in proportion.", "The states at the Fermi level are averaged over about 0.1 eV.", "A label such as Pt1 counts that element's sites, in the structure's order.", "The formation energy is relative to fcc Pt, diamond Ge and diamond Si.", "Our list of phases has no other structure of this formula, so none was compared."], "values": {"formation_energy_eV_per_atom": -0.584, "energy_above_hull_meV_per_atom": 9, "cohesive_energy_eV_per_atom": 5.56, "band_gap_eV": 0.0, "states_at_fermi_level_per_eV_per_atom": 0.23, "unenhanced_sommerfeld_coefficient_mJ_per_K2_per_mol_of_atoms": 0.54, "density_g_per_cm3": 12.92, "volume_Å3_per_atom": 15.77, "magnetic_order": "none", "formation_energy_with_spin_orbit_eV_per_atom": -0.555, "band_gap_with_spin_orbit_eV": 0.0, "states_at_fermi_level_with_spin_orbit_per_eV_per_atom": 0.24, "dimensions_of_bonding": 3, "is_polar": false, "nearest_neighbours_Å": {"Pt–Si": 2.4, "Pt–Ge": 2.51}, "neighbours": {"Pt1": "3 Si (1 at 2.40 and 2 at 2.64 Å), 3 Ge (2 at 2.53 and 1 at 2.66 Å) and 4 Pt (3 at 2.88 and 1 at 2.95 Å)", "Pt2": "3 Si (2 at 2.44 and 1 at 2.52 Å), 3 Ge (1 at 2.51 and 2 at 2.69 Å) and 4 Pt (1 at 2.88, 1 at 2.95 and 2 at 3.13 Å)", "Ge": "6 Pt at 2.51 to 2.69 Å and 2 Ge at 2.97 Å", "Si": "6 Pt at 2.40 to 2.64 Å"}, "shortest_distances_of_other_pairs_Å": {"Si–Si": 2.95, "Ge–Si": 3.48}, "lowest_mixture_of_other_formulas": [{"formula": "Pt6Si5", "space_group": "P2_1/m", "share_of_atoms": 0.458, "formation_energy_eV_per_atom": -0.713, "structure_is_from": "the Materials Project"}, {"formula": "Pt2Ge3", "space_group": "Pnma", "share_of_atoms": 0.417, "formation_energy_eV_per_atom": -0.408, "structure_is_from": "the Materials Project"}, {"formula": "Pt2Si", "space_group": "I4/mmm", "share_of_atoms": 0.125, "formation_energy_eV_per_atom": -0.769, "structure_is_from": "the Materials Project"}], "energy_above_that_mixture_meV_per_atom": 9}, "structure": {"cell": {"a": 5.687, "b": 3.652, "c": 6.077, "beta": 90.27}, "sites": [["Pt", "2e", -0.0016, 0.25, 0.1828], ["Pt", "2e", 0.4926, 0.25, 0.2914], ["Ge", "2e", 0.1843, 0.25, 0.586], ["Si", "2e", 0.6842, 0.25, 0.9186]], "relaxed_in": "r²SCAN", "before_relaxation": {"source": "a calculated one from the Open Quantum Materials Database", "space_group": "P2_1/m", "cell": {"a": 5.729, "b": 3.686, "c": 6.119, "beta": 90.32}, "sites": [["Pt", "2e", 0.0008, 0.25, 0.1821], ["Pt", "2e", 0.4939, 0.25, 0.291], ["Ge", "2e", 0.1845, 0.25, 0.5872], ["Si", "2e", 0.6848, 0.25, 0.9177]]}}, "notes_on_the_results": {"notes": ["The relaxed crystal is itself among the listed phases, one from OQMD.", "No lower state came from starting with parallel spins.", "Its electrons could fill whole bands, but these overlap the next by at least 1.73 eV."]}, "run_times": {"relaxation_and_ground_state": ["The learned potential PET-MAD, first guess at the structure, which DFT may not use (8 atoms): 14 s on 4 vCPUs (Intel Xeon).", "Our DFT code, r²SCAN single point, 4 runs (8 atoms): from 10 s (240 k-points, light settings) to 19 s (240 k-points, spin-polarised, light settings) on 4 vCPUs (AMD EPYC), summing to 56 s.", "Our DFT code, r²SCAN single point (8 atoms, 672 k-points): 10 s on 16 vCPUs (AMD EPYC).", "Our DFT code, r²SCAN relaxation (8 atoms, 288 k-points, 6 steps): 14 s on 16 vCPUs (AMD EPYC).", "Our DFT code, r²SCAN single point with band energies (8 atoms, 350 k-points, bands at 476 k-points): 13 s on 16 vCPUs (AMD EPYC).", "Our DFT code, r²SCAN single point with density of states (8 atoms, 160 k-points, 1,280-point k-mesh for the density of states): 7 s on 16 vCPUs (AMD EPYC).", "Our DFT code, r²SCAN+SOC single point with density of states (8 atoms, 160 k-points, 1,280-point k-mesh for the density of states): 37 s on 16 vCPUs (AMD EPYC).", "Together these used 26 vCPU-minutes."]}}